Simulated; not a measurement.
{"material": "amorphous B₅₈Si₂₀Al₁₆P₆ oxide", "family": "silicate glasses and oxynitrides", "design": {"base": "B", "second": "Si", "second_percent": 20, "third": "Al", "third_percent": 16, "fourth": "P", "fourth_percent": 6, "nitrogen": 0}, "nominal_atomic_percent": {"Al": 6.02, "B": 21.8, "O": 62.41, "P": 2.26, "Si": 7.52}, "method": "The learned potential PET-MAD-S 1.6 cooled 6 melts of about 100 atoms (starting temperature 3200 to 3600 K) at 87 to 100 K/ps, with its pressure corrected to DFT's, to 45% of their starting temperature, and then to 300 K in a few ps. r²SCAN+rVV10 then relaxed each glass's atoms and volume at 0 K. Springs kept the hot anions from pairing. So fast a quench leaves more disorder than a real glass has, and the composition may really crystallise or unmix. VASP then calculated the cells in r²SCAN+rVV10 at one k-point, without spin. A cell counts as relaxed if no force is over 0.15 eV/Å. A learned potential proposes how the ions follow a strain or a field, and directions in which it slides are pinned. That can leave one cell's modulus a fifth too high. The moduli are Voigt's averages, an upper bound. Neighbours are counted within 1.32 times the cation's usual distance to its three nearest anions, and their means are over the cations. The mean bond length averages each kind of bond's median. The formation energy is from the elements' crystals and molecules, whose runs had their own cutoff and k-meshes, with no correction. The electrons' responses are plain r²SCAN's. The spectrum is of independent electrons on a finer mesh, with the empty bands raised by HSE06's shift. Tauc's line is fitted where α is 30,000 to 200,000 per cm, and no gap is given where it ends well below the cells' lowest transitions. The index is at 633 nm, from ε∞ in a finite field, with that spectrum's dispersion.", "check_against_measurements": {"summary": "Against measurements on dense films and bulk glasses of oxides and oxynitrides, this method's mean error, and its root-mean-square error in a change, were: density 1% low and 5% (45 cases); Young's modulus 18% low and 21% (29 cases); index 1% high and 3% (34 cases); dielectric constant κ 3% low and 37% (76 cases); Tauc gap 13% low and 23% (31 cases, and 1 with no value). Over amorphous materials of all sorts, they were 1% high and 2% for 50 bond lengths, and 1% high and 13% for 53 coordination numbers. No formation energy or thermal conductivity was compared.", "properties": {"density": {"bar": "met", "least_change_taken_as_resolved": "12%"}, "Young's modulus": {"bar": "missed, with an error in a change of 21% (23% among films), against a bar of 11% and 64% for predicting no change", "least_change_taken_as_resolved": "26%"}, "refractive index": {"bar": "missed, with an error in a change of 4.1% among films, against a bar of 3.5% and 19% for predicting no change", "least_change_taken_as_resolved": "7%"}, "dielectric constant κ": {"bar": "missed, with an error in a change of 37% (45% among films), against a bar of 15% and 90% for predicting no change", "least_change_taken_as_resolved": "57%"}, "Tauc gap": {"bar": "missed, with an error in a change of 23%, against a bar of 9% and 39% for predicting no change", "least_change_taken_as_resolved": "26%"}, "mean bond length": {"bar": "missed, with an error in a change of 2.7% among films, against a bar of 2% and 22% for predicting no change", "least_change_taken_as_resolved": "4%"}, "mean coordination number": {"bar": "missed, with an error in a change of 13% (15% among films), against a bar of 10% and 69% for predicting no change", "least_change_taken_as_resolved": "17%"}}}, "density_g_per_cm3": {"mean": 2.093, "standard_error": 0.033, "cells": 6}, "youngs_modulus_gpa": {"mean": 44.148, "standard_error": 3.043, "cells": 6}, "refractive_index": {"mean": 1.483, "standard_error": 0.006, "cells": 4}, "static_dielectric_constant": {"mean": 4.017, "standard_error": 0.05, "cells": 4}, "tauc_gap_ev": {"mean": 7.558, "standard_error": 0.056, "cells": 4}, "mean_coordination": {"mean": 3.453, "standard_error": 0.015, "cells": 6}, "mean_bond_length_angstrom": {"mean": 1.509, "standard_error": 0.002, "cells": 6}, "formation_energy_ev_per_atom": {"mean": -2.7, "standard_error": 0.005, "cells": 6}, "reuss_lower_bound_on_youngs_modulus_gpa": 35.154, "neighbours": {"Al": {"O": {"number": 4.139, "median_distance_angstrom": 1.747}}, "B": {"O": {"number": 3.023, "median_distance_angstrom": 1.367}}, "O": {"Al": {"number": 0.399, "median_distance_angstrom": 1.747}, "B": {"number": 1.062, "median_distance_angstrom": 1.367}, "P": {"number": 0.139, "median_distance_angstrom": 1.53}, "Si": {"number": 0.483, "median_distance_angstrom": 1.616}}, "P": {"O": {"number": 4.0, "median_distance_angstrom": 1.53}}, "Si": {"O": {"number": 4.0, "median_distance_angstrom": 1.616}}}, "spectrum": {"note": "Near and below the gap it includes the defect states that so fast a quench leaves.", "photon_energy_ev": [6.6, 7.1, 7.6, 8.1, 8.6, 9.1, 9.6, 10.1, 10.6], "epsilon_2": [0.0, 0.005, 0.031, 0.116, 0.312, 0.669, 1.184, 1.647, 1.807]}, "notes_on_the_results": {"remarks": ["HSE06's highest filled and lowest empty levels at Γ, which may be a defect's, lie 6.67, 6.99, 6.40, 6.67 eV apart in the cells. It puts the six levels on each side of the gap 1.14 eV further apart, on average, than r²SCAN does.", "Tauc's line is fitted to the cells' mean r²SCAN spectrum of independent electrons, raised by that much, where α is 30,000 to 200,000 cm⁻¹. α first reaches 10,000 cm⁻¹ at 7.70 eV and 100,000 cm⁻¹ at 8.75 eV.", "The cells' own indices are 1.498, 1.473, 1.476, 1.487, and those cells' mean density is 2.099 g/cm³."]}, "run_times": ["melt and quench on the learned potential PET-MAD-S 1.6 (with VASP's single points, to correct its pressure), 6 runs (98 to 101 atoms): 3,365 to 6,666 s each on 4 vCPUs (AMD EPYC, Intel Xeon).", "r²SCAN+rVV10 relaxation in VASP, 6 runs (98 to 101 atoms): 336 to 2,295 s each on 16 vCPUs (AMD EPYC, Intel Xeon).", "r²SCAN response to a field in VASP, 4 runs (98 to 101 atoms): 1,276 to 1,841 s each on 16 vCPUs (AMD EPYC).", "r²SCAN+rVV10 force constants in VASP, 4 runs (98 to 101 atoms): 421 to 746 s each on 16 vCPUs (AMD EPYC, Intel Xeon).", "r²SCAN+rVV10 elastic constants in VASP, 6 runs (98 to 101 atoms): 713 to 2,201 s each on 16 vCPUs (AMD EPYC).", "HSE06 levels in VASP, 4 runs (98 to 101 atoms): 115 to 181 s each on 16 vCPUs (AMD EPYC, Intel Xeon).", "r²SCAN optical spectrum in VASP, 4 runs (98 to 101 atoms): 588 to 1,001 s each on 16 vCPUs (AMD EPYC).", "r²SCAN response to a field in VASP (again, by damped steps, as the Born charges had missed their sum rule), 2 runs (98 to 101 atoms): 1,782 to 2,513 s each on 16 vCPUs (AMD EPYC)."]}